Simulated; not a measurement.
{"formula": "PbCrO3", "space_group": "Pm-3m", "property": "relaxed structure and formation energy", "method": {"name": "r²SCAN+U (U = 1 eV on Cr)", "program": "dft", "known_error": "On oxides and halides with a U in our tests, it missed measured formation enthalpies by 0.03 eV per atom and volumes by 1% on average. Its competing phases and elements may have used any of our builds. Put on one zero, their energies agreed within 0.13 meV per atom in nine of ten, but about one magnetic run in fifty ended in another state."}, "notes": ["A learned potential took the relaxation's first steps, and DFT finished it. No distortion of lower symmetry was looked for, except any that an order of spins or orbitals brings, so the crystal may be unstable against one.", "The values with spin–orbit coupling rest on a further run, with no atom moved and the spins started along c. All the others leave it out. In our tests on four compounds of Pb, formation energies lay 0.12 eV per atom below measured enthalpies on average without the coupling, and 0.03 below with it.", "The hull is built from a list of measured and predicted phases of these elements, in the same method. Most of those were relaxed by a learned potential and then loosely by DFT, which in a few left the potential's cell as it was.", "The energies of the metals with a U, and of O₂, F₂ and Cl₂, each have a shift that is fitted to measured formation enthalpies.", "The states at the Fermi level are averaged over about 0.1 eV.", "The formation energy is relative to fcc Pb, Cr's fitted energy and O₂'s fitted energy.", "r²SCAN+U can choose the wrong magnetic order, or give one to a crystal that really has none."], "caution": "Some of these results are doubtful; see the notes after them.", "structure": {"cell": {"a": 3.854}, "sites": [["Pb", "1a", 0, 0, 0], ["Cr", "1b", 0.5, 0.5, 0.5], ["O", "3c", 0, 0.5, 0.5]], "relaxed_in": "r²SCAN+U (U = 1 eV on Cr)", "before_relaxation": {"source": "a calculated one from the Materials Project", "space_group": "Pm-3m", "cell": {"a": 3.917}, "sites": [["Pb", "1a", 0, 0, 0], ["Cr", "1b", 0.5, 0.5, 0.5], ["O", "3c", 0, 0.5, 0.5]]}}, "values": {"formation_energy_eV_per_atom": -1.702, "energy_above_hull_meV_per_atom": 137, "band_gap_eV": 0.0, "states_at_fermi_level_per_eV_per_atom": 0.51, "unenhanced_sommerfeld_coefficient_mJ_per_K2_per_mol_of_atoms": 1.21, "density_g_per_cm3": 8.91, "volume_Å3_per_atom": 11.45, "magnetic_order": "ferromagnetic", "kind_of_order_is_decided_in_this_method": true, "net_moment_μB_per_formula_unit": 2.0, "formation_energy_with_spin_orbit_eV_per_atom": -1.635, "band_gap_with_spin_orbit_eV": 0.0, "states_at_fermi_level_with_spin_orbit_per_eV_per_atom": 0.5, "dimensions_of_bonding": 3, "is_polar": false, "nearest_neighbours_Å": {"Cr–O": 1.93, "Pb–O": 2.73}, "neighbours": {"Pb": "12 O at 2.73 Å [PbO₁₂ cuboctahedron]", "Cr": "6 O at 1.93 Å [CrO₆ octahedron]", "O": "2 Cr at 1.93 Å (180° apart) and 4 Pb at 2.73 Å"}, "shortest_distances_of_other_pairs_Å": {"Pb–Cr": 3.34, "Pb–Pb": 3.85, "Cr–Cr": 3.85}, "lowest_mixture_of_other_formulas": [{"formula": "Pb2CrO5", "space_group": "C2/m", "share_of_atoms": 0.533, "formation_energy_eV_per_atom": -1.634, "structure_is_from": "the Materials Project"}, {"formula": "Cr2O3", "space_group": "R-3c", "share_of_atoms": 0.333, "formation_energy_eV_per_atom": -2.375, "structure_is_from": "the Materials Project"}, {"formula": "PbO", "space_group": "P4/nmm", "share_of_atoms": 0.133, "formation_energy_eV_per_atom": -1.322, "structure_is_from": "the Materials Project"}], "energy_above_that_mixture_meV_per_atom": 137}, "measured": ["The measured magnetic order is antiferromagnetic, by magnetic susceptibility, on several single crystals (Chen et al., arXiv:2410.11649, 2024).", "A real order can be non-collinear, or repeat over a longer distance than any of the few arrangements that are calculated."], "notes_on_the_results": {"notes": ["Through its 12 O, Pb shares faces with 6 Pb and 8 Cr, and corners with 12 Pb. Through its 6 O, Cr shares faces with 8 Pb, and corners with 6 Cr (Cr–O–Cr 180°).", "Another structure of this formula, one built by analogy with a form of PbVO₃, in space group P4mm, lies 10 meV per atom above the crystal.", "The relaxed crystal is itself among the listed phases, one from the Materials Project, and the Materials Project or the COD lists a sample in its space group.", "The Cr ions lie on a symmetry axis and, by a rough count from the net moment, may have their d level partly filled. Uniform strains that split it led to no clearly lower state, but no run started from a Jahn–Teller distortion that alternates from ion to ion. So r²SCAN+U could have missed a gap that needs such a distortion, or an order of the orbitals or charges.", "Occupations of the d shells' natural orbitals, out of 1 for each spin, with U = 1 eV on Cr: Cr, majority 0.86 × 3, 0.35 × 2 and minority 0.29 × 2, 0.14 × 3.", "The electrons with a U may settle in several states, and this is the lowest that a search found in this cell.", "The crystal comes out as a metal with its U, which suits insulators: a U favours moments, and an order of charges or orbitals that would open a gap can be missed."]}, "run_times": {"relaxation_and_ground_state": ["r²SCAN+U single point, 28 runs: from 6 s (5 atoms, 256 k-points, spin-polarised) to 13 s (10 atoms, 250 k-points, spin-polarised, light settings) on 4 vCPUs (AMD EPYC), summing to 4.0 min.", "r²SCAN+U single point (20 atoms, 256 k-points, spin-polarised, light settings): 14 s on 16 vCPUs (AMD EPYC).", "r²SCAN+U search for the lowest filling of the orbitals, 3 runs (spin-polarised, light settings): from 4 s (5 atoms, 54 k-points) to 16 s (10 atoms, 32 k-points) on 4 vCPUs (AMD EPYC), summing to 32 s.", "r²SCAN+U relaxation, 2 runs (5 atoms, spin-polarised): 13 s (1,458 k-points, 4 steps) and 18 s (686 k-points, 5 steps) on 4 vCPUs (AMD EPYC).", "r²SCAN+U relaxation, 5 runs (spin-polarised): from 7 s (5 atoms, 2,048 k-points, 2 steps) to 32 s (20 atoms, 512 k-points, 3 steps) on 16 vCPUs (AMD EPYC), summing to 1.7 min.", "r²SCAN+U single point, 4 runs (10 atoms, 72 k-points, spin-polarised): 7 to 14 s each on 4 vCPUs (AMD EPYC), summing to 42 s.", "r²SCAN+U relaxation (10 atoms, 384 k-points, spin-polarised, 10 steps): 22 s on 16 vCPUs (Intel Xeon).", "r²SCAN+U single point with band energies, 2 runs (5 atoms, 2,048 k-points, spin-polarised): 15 s (bands at 140 k-points) and 15 s (bands at 5 k-points) on 4 vCPUs (AMD EPYC).", "r²SCAN+U single point with density of states (5 atoms, 500 k-points, 4,000-point k-mesh for the density of states, spin-polarised): 12 s on 4 vCPUs (AMD EPYC).", "r²SCAN+U+SOC single point with density of states (5 atoms, 500 k-points, 4,000-point k-mesh for the density of states): 30 s on 16 vCPUs (AMD EPYC).", "Together these used 71 vCPU-minutes."]}}